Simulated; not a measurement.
{"formula": "C11H7NO6", "space_group": "P-1", "property": "electric field gradients and quadrupole couplings", "method": {"name": "r²SCAN+rVV10", "program": "dft", "known_error": "In our tests on 74 crystals, 83 quadrupole couplings of various elements lay typically 10% from the measured ones, and within 25% four times in five, though small ones can be far off."}, "notes": ["The gradients are for atoms at rest. Vzz is the tensor's principal value of largest size. A coupling is the size of eQVzz/h, for the isotope's tabulated quadrupole moment Q (Stone, IAEA, INDC(NDS)-0833, 2021). A site's number counts its element's sites in the structure's order.", "Our tests had no ²H, and no ¹⁴N in a molecule. Where water or a CH₃, NH₃ or NH₄ group turns, a measured coupling is an average, and can be far smaller.", "The remaining notes are on the crystal's structure and ground state.", "In a crystal of molecules, the gap in r²SCAN+rVV10 was typically 35 to 45% narrower than by G₀W₀ in our tests."], "caution": "Some of these results are doubtful; see the notes after them.", "values": {"sites": {"C1": {"Vzz_1e21_V_per_m2": -3.72, "asymmetry": 0.39}, "C2": {"Vzz_1e21_V_per_m2": 2.44, "asymmetry": 0.58}, "C3": {"Vzz_1e21_V_per_m2": -3.29, "asymmetry": 0.45}, "C4": {"Vzz_1e21_V_per_m2": 1.89, "asymmetry": 0.69}, "C5": {"Vzz_1e21_V_per_m2": 2.9, "asymmetry": 0.19}, "C6": {"Vzz_1e21_V_per_m2": 4.02, "asymmetry": 0.22}, "C7": {"Vzz_1e21_V_per_m2": 2.94, "asymmetry": 0.87}, "C8": {"Vzz_1e21_V_per_m2": -2.69, "asymmetry": 0.89}, "C9": {"Vzz_1e21_V_per_m2": 3.25, "asymmetry": 0.09}, "C10": {"Vzz_1e21_V_per_m2": 5.37, "asymmetry": 0.05}, "C11": {"Vzz_1e21_V_per_m2": 3.93, "asymmetry": 0.31}, "H1": {"Vzz_1e21_V_per_m2": 2.83, "asymmetry": 0.06, "isotope": "2H", "quadrupole_coupling_size_MHz": 0.195, "highest_NQR_line_MHz": 0.15}, "H2": {"Vzz_1e21_V_per_m2": 2.82, "asymmetry": 0.03, "isotope": "2H", "quadrupole_coupling_size_MHz": 0.195, "highest_NQR_line_MHz": 0.148}, "H3": {"Vzz_1e21_V_per_m2": 2.73, "asymmetry": 0.09, "isotope": "2H", "quadrupole_coupling_size_MHz": 0.189, "highest_NQR_line_MHz": 0.146}, "H4": {"Vzz_1e21_V_per_m2": 2.77, "asymmetry": 0.09, "isotope": "2H", "quadrupole_coupling_size_MHz": 0.191, "highest_NQR_line_MHz": 0.148}, "H5": {"Vzz_1e21_V_per_m2": 2.88, "asymmetry": 0.06, "isotope": "2H", "quadrupole_coupling_size_MHz": 0.199, "highest_NQR_line_MHz": 0.152}, "H6": {"Vzz_1e21_V_per_m2": 2.68, "asymmetry": 0.04, "isotope": "2H", "quadrupole_coupling_size_MHz": 0.185, "highest_NQR_line_MHz": 0.141}, "H7": {"Vzz_1e21_V_per_m2": 2.72, "asymmetry": 0.09, "isotope": "2H", "quadrupole_coupling_size_MHz": 0.188, "highest_NQR_line_MHz": 0.145}, "O1": {"Vzz_1e21_V_per_m2": -14.3, "asymmetry": 0.01, "isotope": "17O", "quadrupole_coupling_size_MHz": 8.87, "highest_NQR_line_MHz": 2.66}, "O2": {"Vzz_1e21_V_per_m2": 15.0, "asymmetry": 0.11, "isotope": "17O", "quadrupole_coupling_size_MHz": 9.31, "highest_NQR_line_MHz": 2.79}, "O3": {"Vzz_1e21_V_per_m2": 15.5, "asymmetry": 0.28, "isotope": "17O", "quadrupole_coupling_size_MHz": 9.59, "highest_NQR_line_MHz": 2.83}, "O4": {"Vzz_1e21_V_per_m2": -22.6, "asymmetry": 0.62, "isotope": "17O", "quadrupole_coupling_size_MHz": 14.0, "highest_NQR_line_MHz": 3.94}, "O5": {"Vzz_1e21_V_per_m2": -22.3, "asymmetry": 0.65, "isotope": "17O", "quadrupole_coupling_size_MHz": 13.8, "highest_NQR_line_MHz": 3.86}, "O6": {"Vzz_1e21_V_per_m2": -15.0, "asymmetry": 0.04, "isotope": "17O", "quadrupole_coupling_size_MHz": 9.27, "highest_NQR_line_MHz": 2.78}, "N": {"Vzz_1e21_V_per_m2": -2.16, "asymmetry": 0.27, "Vzz_axis": "at 62° to its shortest bond (to O)", "isotope": "14N", "quadrupole_coupling_size_MHz": 1.07, "highest_NQR_line_MHz": 0.873}}}, "structure": {"cell": {"a": 7.27, "b": 7.832, "c": 10.051, "alpha": 72.13, "beta": 70.84, "gamma": 67.64}, "sites": [["C", "2i", 0.0026, 0.2453, 0.2396], ["C", "2i", 0.0383, 0.3877, 0.7444], ["C", "2i", 0.0849, 0.533, 0.1428], ["C", "2i", 0.1214, 0.6808, 0.6307], ["C", "2i", 0.1477, 0.4948, 0.6249], ["C", "2i", 0.2088, 0.7998, 0.5134], ["C", "2i", 0.2222, 0.6226, 0.0196], ["C", "2i", 0.2668, 0.4382, 0.4944], ["C", "2i", 0.3202, 0.7393, 0.386], ["C", "2i", 0.3385, 0.8879, 0.9282], ["C", "2i", 0.3482, 0.5576, 0.3758], ["H", "2i", 0.0433, 0.2481, 0.745], ["H", "2i", 0.189, 0.939, 0.5246], ["H", "2i", 0.3066, 0.908, 0.8252], ["H", "2i", 0.2943, 1.0218, 0.9595], ["H", "2i", 0.3859, 0.8329, 0.295], ["H", "2i", 0.437, 0.5058, 0.2782], ["H", "2i", 0.4997, 0.8099, 0.9245], ["O", "2i", 0.0269, 0.0933, 0.2196], ["O", "2i", 0.1024, 0.3602, 0.1304], ["O", "2i", 0.2135, 0.7845, 0.0404], ["O", "2i", 0.3198, 0.12, 0.586], ["O", "2i", 0.3309, 0.2239, 0.3582], ["O", "2i", 0.3271, 0.5525, 0.9162], ["N", "2i", 0.3083, 0.2474, 0.4786]], "relaxed_in": "r²SCAN+rVV10", "starting_structure": "a measured one from the Crystallography Open Database"}, "ground_state": {"method": "r²SCAN+rVV10", "program": "dft", "energy_above_hull_meV_per_atom": 374, "magnetic_order": "none"}, "notes_on_the_results": {"notes": ["By Löwdin's projections, N's p orbital along the axis of Vzz holds 1.13 electrons, and the two across it 1.06 each on average. These counts move charge from anions to cations, so they compare only between sites with like neighbours, and to about 0.03 electron. In our tests an imbalance of under 0.2 electron followed the gradient poorly.", "Where the asymmetry is near 1, Vzz's sign and axis say little.", "The remaining notes are on the crystal's structure and ground state.", "Its volume ends 6% smaller than in the measured structure from which it began. The calculation leaves out thermal and zero-point expansion."]}, "run_times": {"this_property": ["r²SCAN+rVV10 single point with electric field gradients (50 atoms, 90 k-points): 21 s on 16 vCPUs (AMD EPYC).", "r²SCAN+rVV10 single point (50 atoms, 90 k-points): 33 s on 16 vCPUs (AMD EPYC).", "Together these used 14 vCPU-minutes."]}}